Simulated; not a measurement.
{"formula": "Zr3PS3", "space_group": "I4_132", "property": "electric field gradients and quadrupole couplings", "method": {"name": "r²SCAN", "program": "dft", "known_error": "In our tests on 74 crystals, 83 quadrupole couplings of various elements lay typically 10% from the measured ones, and within 25% four times in five, though small ones can be far off."}, "notes": ["The gradients are for atoms at rest. Vzz is the tensor's principal value of largest size. A coupling is the size of eQVzz/h, for the isotope's tabulated quadrupole moment Q (Stone, IAEA, INDC(NDS)-0833, 2021)."], "caution": "The crystal's structure or ground state is in some doubt; see the notes after the results.", "values": {"sites": {"Zr": {"Vzz_1e21_V_per_m2": -1.44, "asymmetry": 0.39, "isotope": "91Zr", "quadrupole_coupling_size_MHz": 6.12, "highest_NQR_line_MHz": 1.79}, "P": {"Vzz_1e21_V_per_m2": -0.029, "asymmetry": 0.0}, "S": {"Vzz_1e21_V_per_m2": 3.2, "asymmetry": 0.23, "Vzz_axis": "along ⟨100⟩ (towards a neighbouring Zr)", "isotope": "33S", "quadrupole_coupling_size_MHz": 5.38, "highest_NQR_line_MHz": 2.71}}}, "structure": {"cell": {"a": 10.423}, "sites": [["Zr", "24g", 0.125, 0.12, 0.37], ["P", "8a", 0.125, 0.125, 0.125], ["S", "24h", 0.125, 0.3762, 0.8738]], "relaxed_in": "r²SCAN", "starting_structure": "a calculated one from the Alexandria database"}, "ground_state": {"method": "r²SCAN", "program": "dft", "energy_above_hull_meV_per_atom": 0, "magnetic_order": "none"}, "notes_on_the_results": {"notes": ["By Löwdin's projections, S's p orbital along the axis of Vzz holds 1.52 electrons, and the two across it 1.58 each on average. These counts move charge from anions to cations, so they compare only between sites with like neighbours, and to about 0.03 electron. In our tests an imbalance of under 0.2 electron followed the gradient poorly.", "The remaining notes are on the crystal's structure and ground state.", "In r²SCAN, a gap as narrow as this crystal's is often half the real one, or less."]}, "run_times": {"this_property": ["r²SCAN single point with electric field gradients (28 atoms, 4×4×4 k-mesh): 37 s on 4 vCPUs (Intel Xeon).", "r²SCAN single point (28 atoms, 4×4×4 k-mesh): 49 s on 4 vCPUs (Intel Xeon).", "Together these used 5.7 vCPU-minutes."]}}